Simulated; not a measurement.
{"formula": "HfZr2Ru3", "space_group": "P4/mmm", "property": "Bader charges", "method": {"name": "r²SCAN, with Bader's analysis of the density", "program": "our DFT code", "known_error": "In our tests on over 100 crystals, our DFT code's and VASP's mean charges of an element differed by 0.01 e in the median, and by about 0.3 e at most, in perchlorates, where our DFT code's match a calculation with all the electrons."}, "notes": ["A Bader charge is not an oxidation state: in a salt it's usually smaller, and in an alloy it also counts how the atoms share the space.", "Our own script averages the atoms' charges, and gives any maximum of the density on a bond between two like atoms of a non-metal or metalloid to those atoms.", "Electrons between the atoms, as in an electride, count as an atom's unless the density has a maximum there.", "The values leave out spin–orbit coupling."], "values": {"mean_charges_e": {"Hf": 1.57, "Zr": 1.56, "Ru": -1.56}, "mean_basin_volumes_Å3": {"Hf": 13.0, "Zr": 13.0, "Ru": 21.3}}, "structure": {"cell": {"a": 3.25, "c": 9.747}, "sites": [["Hf", "1a", 0, 0, 0], ["Zr", "2g", 0, 0, 0.3327], ["Ru", "1d", 0.5, 0.5, 0.5], ["Ru", "2h", 0.5, 0.5, 0.1646]], "relaxed_in": "r²SCAN", "starting_structure": "a calculated one from the Alexandria database"}, "ground_state": {"method": "r²SCAN", "program": "our DFT code", "energy_above_hull_meV_per_atom": 1, "magnetic_order": "none"}, "run_times": {"this_property": ["Our DFT code, r²SCAN single point with Bader charges (6 atoms, 864 k-points): 16 s on 4 vCPUs (AMD EPYC)."]}}